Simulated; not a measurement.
{"formula": "La3CBi", "space_group": "Pnma", "property": "surface energy and work function", "of": {"face": "(1 0 0)", "termination": "La, with La at 0.28 Å and C at 1.47 Å beneath it as cut"}, "method": {"name": "r²SCAN+rVV10 on a slab", "program": "dft", "known_error": "In our r²SCAN tests, work functions were 0.2 eV too low on average and up to 0.7 (37 faces of 16 crystals), and five elements' mean surface energies within 21% of measurement; compounds' are untested."}, "notes": ["The surface stress is rough: in our test on one face of a metal, it went from 0.8 to 1.9 N/m with the mesh and the thickness.", "The cut isn't flat, but goes round some atoms.", "The cut breaks 18.5 La–Bi (3.37 to 3.58 Å) and 6.2 La–La (3.77 Å) bonds per nm², for the two new faces together.", "The slab is bare and stoichiometric. A learned potential (PET-OMat) chose its cut and starting positions, from which r²SCAN+rVV10 relaxed it, with its middle held. A reconstruction may have been missed, and no other thickness was tried.", "The values leave out spin–orbit coupling."], "values": {"surface_energy_J_per_m2": 1.09, "work_function_eV": 2.96, "tensile_surface_stress_averaged_over_directions_N_per_m": 0.7, "outer_atoms_move_out_from_slab_middle_A": {"La": 0.09}}, "structure": {"cell": {"a": 8.692, "b": 4.23, "c": 15.323}, "sites": [["La", "4c", 0.0238, 0.25, 0.0986], ["La", "4c", 0.1797, 0.25, 0.5034], ["La", "4c", 0.2876, 0.25, 0.7997], ["C", "4c", 0.1515, 0.25, 0.94], ["Bi", "4c", 0.4154, 0.25, 0.17]], "relaxed_in": "r²SCAN+rVV10", "starting_structure": "a guess, made by putting other elements into another crystal's structure, and relaxing or resizing it with learned potentials", "slab": {"atoms": 40, "thickness_A": 17.4, "surface_cell": {"a": 4.23, "b": 15.32, "gamma": 90.0}}}, "ground_state": {"method": "r²SCAN+rVV10", "program": "dft", "energy_above_hull_meV_per_atom": 0, "magnetic_order": "none"}, "run_times": {"this_property": ["The learned potential PET-OMat, first guess at the structure, which DFT may not use (20 atoms): 10 s on 4 vCPUs (AMD EPYC).", "The learned potential PET-OMat, screening and relaxations of candidate slabs, 4 runs (at most 112 atoms): from 31 s (1 face) to 3.7 min (14 faces) on 16 vCPUs (Intel Xeon), summing to 6.4 min.", "r²SCAN+rVV10 relaxation in a fixed cell, 3 runs (cell with vacuum): from 36 s (20 atoms, 45 k-points, 5 steps) to 4.2 min (40 atoms, 27 k-points, 6 steps) on 16 vCPUs, summing to 7.5 min.", "r²SCAN+rVV10 single point, 6 runs: from 30 s (20 atoms, 455 k-points) to 5.0 min (40 atoms, 52 k-points, cell with vacuum) on 16 vCPUs, summing to 9.5 min.", "Together these used 6.3 vCPU-hours.", "These runs were for 3 cuts of its faces together."]}}